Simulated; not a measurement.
{"formula": "Zr4FeRu3", "space_group": "P4/mmm", "property": "plasma frequency and Fermi velocity", "method": {"name": "r²SCAN", "program": "The DFT code and BoltzTraP2 26.3.1", "known_error": "In our tests on 28 metals, its plasma frequencies missed the measured ones by 13% in the median and were mostly too high, most of all in the magnets Fe and FeSn, at 1.7 and 2.6 times the measured."}, "notes": ["BoltzTraP2 interpolated the bands from 3444 irreducible k-points. The sums over the Fermi surface are at 300 K, without spin–orbit coupling. The plasma frequency is Drude's, unscreened. All electrons are taken to have one mean free path λ, which isn't calculated. Correlations that make electrons heavier are left out.", "These are the figures of the magnetic order that is given, and can change much with that order.", "The remaining notes are on the crystal's structure and ground state.", "r²SCAN puts the magnetic metals Cr, Fe and Co too low in energy beside many of their compounds, so one that has been made can seem unstable, most of all where that element is among its competing phases.", "r²SCAN can give a metal moments that are too large, or that the real one lacks, and can choose the wrong order."], "caution": "The crystal's structure or ground state is in some doubt; see the notes after the results.", "structure": {"cell": {"a": 3.245, "c": 12.959}, "sites": [["Zr", "2g", 0, 0, 0.1205], ["Zr", "2g", 0, 0, 0.3733], ["Fe", "1c", 0.5, 0.5, 0], ["Ru", "1d", 0.5, 0.5, 0.5], ["Ru", "2h", 0.5, 0.5, 0.2488]], "relaxed_in": "r²SCAN", "starting_structure": "a calculated one from the Alexandria database"}, "values": {"plasma_frequency_eV": 3.67, "rms_fermi_velocity_1e5_m_per_s": 4.91, "resistivity_times_mean_free_path_1e-16_ohm_m2": 20.0, "lowest_plasma_frequency_eV": 2.73, "highest_plasma_frequency_eV": 4.05, "resistivity_times_mean_free_path_along_best_axis_1e-16_ohm_m2": 16.4, "resistivity_times_mean_free_path_along_worst_axis_1e-16_ohm_m2": 36.4}, "ground_state": {"method": "r²SCAN", "program": "dft", "energy_above_hull_meV_per_atom": 28, "magnetic_order": "antiferromagnetic", "kind_of_order_is_decided_in_this_method": false}, "notes_on_the_results": {"notes": ["The plasma frequency is 4.05 eV in the ab plane and 2.73 along c, with a root mean square of 3.67. On their own k-mesh, these sums have 0.36 states per eV and atom at the Fermi level.", "The resistivity times λ is 16.4 × 10⁻¹⁶ Ω m² in the ab plane and 36.4 along c, with a harmonic mean of 20.0.", "The remaining notes are on the crystal's structure and ground state.", "The magnetic order is undecided, since the lowest states are too close to rank with confidence."]}, "run_times": {"this_property": ["r²SCAN single point with band energies, 23 runs (16 atoms, 338 k-points, spin-polarised): from 43 s (bands at 49 k-points) to 2.5 min (bands at 100 k-points) on 16 vCPUs, summing to 39 min.", "BoltzTraP2, band interpolation and Boltzmann transport, 5 runs (16 atoms): from 8 s (20 bands, 100 irreducible k-points) to 19 s (20 bands, 1,305 irreducible k-points) on 4 vCPUs (AMD EPYC), summing to 66 s.", "BoltzTraP2, band interpolation and Boltzmann transport (16 atoms, 20 bands, 3,444 irreducible k-points): 1.8 min on 32 vCPUs (AMD EPYC).", "Together these used 11 vCPU-hours."]}}